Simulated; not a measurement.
{"formula": "Mn7Pd9", "space_group": "I4/mmm", "property": "dilute substitutional solute", "of": {"solute": "Sc"}, "method": {"name": "r²SCAN supercell, relaxed in a fixed cell and corrected for its strain", "program": "dft", "known_error": "In pure non-magnetic metals, plain r²SCAN missed 22 measured heats of solution by 0.13 eV on average and up to 0.5, 32 changes of volume by 0.6 Å³ and up to 3.8, with transition metals' the worst, and 18 bindings with a vacancy by 0.07 eV and up to 0.2, and all three heats at saturation were 0.3 to 0.7 eV too high; no compound was checked; no magnet was checked in this functional."}, "notes": ["An element's sites are numbered in the order in which the structure lists them.", "The remaining notes are on the crystal's structure and ground state.", "r²SCAN can give a metal moments that are too large, or that the real one lacks, and can choose the wrong order.", "r²SCAN's large moments on Mn made several metals' volumes over 5% too large in our tests."], "structure": {"cell": {"a": 8.037, "c": 7.321}, "sites": [["Mn", "2a", 0, 0, 0], ["Mn", "4c", 0, 0.5, 0], ["Mn", "8h", 0.2589, 0.2589, 0], ["Pd", "2b", 0, 0, 0.5], ["Pd", "16n", 0, 0.2518, 0.2399]], "relaxed_in": "r²SCAN", "starting_structure": "a calculated one from the Materials Cloud three-dimensional crystals database, as copied in the data set Massive Atomic Diversity"}, "values": {"replaces": "Mn", "site": ["Mn", "8h", 0.2589, 0.2589, 0], "heat_of_solution_from_its_element_eV": -1.99, "chemical_potential_of_the_replaced_atom_for_that_heat_from_its_element_eV": -0.88, "heat_of_solution_at_saturation_eV": 0.56, "change_of_volume_Å3_per_solute_atom": 4.7}, "ground_state": {"method": "r²SCAN", "program": "dft", "energy_above_hull_meV_per_atom": 0, "magnetic_order": "ferrimagnetic"}, "notes_on_the_results": {"notes": ["One atom of Sc took the place of one of Mn or Pd in a ferrimagnetic supercell of 64 atoms that repeats every 10.9 Å, and the atoms were relaxed in the fixed cell. Each of five unlike sites was calculated.", "Its heat of solution on Mn3 is −1.99 eV, counted from hcp Sc (space group P6_3/mmc, ferromagnetic in r²SCAN, unlike the real metal; the moments lower that metal by about 40 meV per Sc atom), so dissolving it gives off heat. That is for the growth of the host that favours the solute most, with a chemical potential, counted from the element at 0 K, of −0.88 eV for Mn, in equilibrium with solid MnPd₂ from the Materials Project. The heat would be −1.88 eV on Mn1, −1.62 eV on Mn2, −1.48 eV on Pd1 and 0.24 eV on Pd2, in the growth that favours each. So those differences needn't be site preferences. The Sc prefers the site of Mn3 to that of Pd1 by 0.62 eV where the host is grown poorest in Mn, and the site of Mn3 to that of Pd1 by 0.36 eV where it is poorest in Pd. At saturation the heat on Mn3 is 0.56 eV, with chemical potentials, counted from the elements at 0 K, of −2.41 eV for Sc and −0.74 eV for Mn, in equilibrium with solid MnPd from the Materials Project and solid ScPd₃ from the Materials Project. The higher the heat at saturation, the less dissolves.", "With the Sc on Mn3, relaxing moves the nearest atoms: 9 Pd by 0.01 Å outwards on average; 3 Mn by 0.09 Å outwards on average. The Sc ends 0.09 Å off the site, and as nearest neighbours has 9 Pd at 2.67 to 2.76 Å and 3 Mn at 2.94 to 3.09 Å. By the cell's stress and the host's bulk modulus, each atom of Sc would swell the crystal by 4.7 Å³, or 31% of a mean atom's volume. The Sc has next to no moment. It changes the crystal's net moment by −4.60 μB.", "On Mn1 the Sc would change the volume by +4.9 Å³, and has 8 Pd at 2.69 Å and 4 Mn at 3.02 Å. On Mn2 it would change the volume by +5.2 Å³, and has 8 Pd at 2.67 to 2.75 Å and 4 Mn at 2.95 Å. On Pd1 it would change the volume by +3.8 Å³, and has 8 Pd at 2.72 Å and 4 Mn at 2.93 Å. On Pd2 it would change the volume by +6.6 Å³, and has 5 Pd at 2.56 to 2.80 Å and 7 Mn at 2.80 to 2.92 Å.", "No site between the atoms was calculated. Each cell was relaxed again after the Sc had been pushed 0.3 Å off its place, so that no symmetry could hold it. That gained no more than 0.02 eV. A lower form may still have been missed. Zero-point motion and the entropy of vibrations are left out."]}, "run_times": {"this_property": ["Choice of a supercell: 1 s on 16 vCPUs (AMD EPYC).", "r²SCAN single point (16 atoms, 576 k-points, spin-polarised): 16 s on 16 vCPUs (AMD EPYC).", "r²SCAN single point, 17 runs (spin-polarised): from 26 s (16 atoms, 576 k-points) to 8.1 min (64 atoms, 144 k-points) on 16 vCPUs (AMD EPYC), summing to 29 min.", "r²SCAN relaxation in a fixed cell, 15 runs (64 atoms, 16 k-points, spin-polarised): from 37 s (4 steps) to 3.5 min (5 steps) on 16 vCPUs (AMD EPYC), summing to 27 min.", "Together these used 15 vCPU-hours.", "Its runs, timed or not, include those on the perfect crystal, but not any shared ones behind its elements' energies and its competing phases."]}}